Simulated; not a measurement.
{"formula": "BaMgSe2", "space_group": "Pnma", "property": "phonon spectrum", "method": {"name": "harmonic phonons by finite displacements in r²SCAN+rVV10", "program": "The DFT code for the forces and phonopy 4.13 for the interpolation, with our own scripts for the force constants and sums", "known_error": "In our tests of r²SCAN on insulators without moments, the highest optical frequency at Γ, without any longitudinal shift, was typically 1.3% from the measured one (91 crystals) and the entropy at 298 K 1.2% (62), with nine in ten within about 6 and 4%, but one soft polar mode was 30% too low."}, "notes": ["The force constants are from frozen waves at 8 distinct wavevectors, on a superlattice that is at least 8 Å across.", "The LO–TO splitting is from Born charges and ε∞ found by perturbation theory with r²SCAN.", "The optical frequencies at Γ are without the shift of the longitudinal modes.", "On a superlattice under 10 Å across the displacements may be off by 5% or more, since it has few of the long waves on which they rest.", "The sums over the modes are given whether or not the crystal survives to each temperature, and leave out anharmonicity and thermal expansion.", "An instability between the calculated wavevectors could be missed, as could a weak one to a uniform strain.", "The Debye temperature is that of a Debye spectrum with the same mean frequency, and can lie far from the usual one, which rests on the sound waves.", "The dispersion's lines are in the reciprocal axes of the conventional cell, and run from Γ up to the wave that doubles the primitive cell. A point with * is interpolated, which is least sure for the lowest branches, and can make a real mode imaginary. At ζ = 0 the longitudinal modes have their shift for that direction. On a superlattice under 10 Å across, a low mode with * can be off by half or more, as one was in our test of HfVGe.", "Wavevectors q are in the reciprocal axes of the conventional cell.", "The remaining notes are on the crystal's structure and ground state.", "The gap in r²SCAN+rVV10 is typically 20 to 30% too narrow, by our tests."], "values": {"has_imaginary_modes": false, "highest_frequency_cm-1": 322, "optical_frequencies_at_gamma_cm-1": [39, 47, 61, 64, 67, 68, 73, 78, 83, 84, 84, 85, 87, 91, 93, 100, 103, 106, 107, 107, 107, 110, 124, 126, 131, 133, 133, 134, 134, 139, 140, 154, 160, 174, 175, 176, 176, 239, 241, 242, 245, 298, 302, 303, 312], "highest_longitudinal_frequency_at_gamma_cm-1": 322, "frequencies_at_zone_boundary_cm-1": {"q = (0, 0, 1/2)": [24, 24, 29, 29, 44, 44, 66, 66, 75, 75, 76, 76, 84, 84, 89, 89, 96, 96, 102, 102, 104, 104, 107, 107, 117, 117, 131, 131, 132, 132, 137, 137, 140, 140, 163, 163, 176, 176, 193, 193, 239, 239, 244, 244, 300, 300, 317, 317], "q = (1/2, 0, 1/2)": [45, 45, 49, 49, 57, 57, 58, 58, 73, 73, 78, 78, 84, 84, 88, 88, 98, 98, 104, 104, 104, 104, 123, 123, 124, 124, 127, 127, 133, 133, 134, 134, 146, 146, 156, 156, 170, 170, 184, 184, 240, 240, 243, 243, 297, 297, 306, 306], "q = (1/2, 0, 0)": [46, 46, 50, 50, 54, 54, 63, 63, 73, 73, 76, 76, 78, 78, 89, 89, 100, 100, 105, 105, 115, 115, 115, 115, 122, 122, 125, 125, 130, 130, 139, 139, 148, 148, 154, 154, 168, 168, 187, 187, 240, 240, 243, 243, 297, 297, 307, 307], "q = (1/2, 1/2, 1/2)": [57, 57, 57, 57, 76, 76, 76, 76, 85, 85, 85, 85, 93, 93, 93, 93, 103, 103, 103, 103, 118, 118, 118, 118, 136, 136, 136, 136, 143, 143, 143, 143, 152, 152, 152, 152, 166, 166, 166, 166, 264, 264, 264, 264, 275, 275, 275, 275], "q = (1/2, 1/2, 0)": [57, 57, 57, 57, 75, 75, 75, 75, 87, 87, 87, 87, 93, 93, 93, 93, 103, 103, 103, 103, 118, 118, 118, 118, 137, 137, 137, 137, 144, 144, 144, 144, 151, 151, 151, 151, 166, 166, 166, 166, 264, 264, 264, 264, 275, 275, 275, 275], "q = (0, 1/2, 0)": [61, 61, 65, 65, 73, 73, 78, 78, 83, 83, 87, 87, 92, 92, 94, 94, 100, 100, 102, 102, 119, 119, 126, 126, 127, 127, 132, 132, 136, 136, 139, 139, 149, 149, 155, 155, 158, 158, 178, 178, 259, 259, 268, 268, 275, 275, 281, 281], "q = (0, 1/2, 1/2)": [63, 63, 65, 65, 76, 76, 76, 76, 80, 80, 88, 88, 89, 89, 97, 97, 97, 97, 104, 104, 119, 119, 124, 124, 127, 127, 132, 132, 136, 136, 145, 145, 146, 146, 154, 154, 158, 158, 178, 178, 259, 259, 269, 269, 273, 273, 281, 281]}, "dispersion_cm-1": {"(ζ, 0, 0)": {"ζ = 0": [0, 0, 0, 39, 47, 61, 64, 67, 69, 78, 83, 84, 84, 85, 87, 87, 91, 93, 100, 103, 106, 107, 107, 109, 110, 124, 126, 131, 133, 133, 133, 139, 140, 152, 154, 160, 175, 176, 176, 219, 239, 241, 242, 245, 298, 303, 312, 314], "ζ = 1/4*": [23, 28, 43, 47, 51, 55, 67, 69, 70, 73, 74, 80, 81, 83, 85, 91, 94, 97, 101, 104, 107, 109, 113, 114, 116, 121, 129, 130, 131, 131, 139, 140, 143, 147, 158, 158, 161, 176, 181, 208, 239, 241, 242, 244, 296, 301, 308, 311], "ζ = 1/2": [46, 46, 50, 50, 54, 54, 63, 63, 73, 73, 76, 76, 78, 78, 89, 89, 100, 100, 105, 105, 115, 115, 115, 115, 122, 122, 125, 125, 130, 130, 139, 139, 148, 148, 154, 154, 168, 168, 187, 187, 240, 240, 243, 243, 297, 297, 307, 307]}, "(0, ζ, 0)": {"ζ = 0": [0, 0, 0, 39, 47, 61, 64, 67, 68, 73, 78, 84, 84, 85, 86, 87, 91, 93, 100, 103, 106, 107, 107, 107, 110, 124, 126, 133, 133, 133, 134, 139, 140, 151, 154, 160, 174, 175, 176, 176, 239, 242, 245, 285, 298, 302, 303, 312], "ζ = 1/4*": [47, 50, 50, 57, 59, 68, 70, 72, 76, 76, 76, 86, 89, 89, 90, 91, 98, 103, 108, 108, 112, 114, 114, 120, 126, 128, 130, 131, 131, 136, 136, 138, 138, 149, 154, 155, 157, 163, 174, 176, 247, 253, 267, 275, 288, 289, 290, 291], "ζ = 1/2": [61, 61, 65, 65, 73, 73, 78, 78, 83, 83, 87, 87, 92, 92, 94, 94, 100, 100, 102, 102, 119, 119, 126, 126, 127, 127, 132, 132, 136, 136, 139, 139, 149, 149, 155, 155, 158, 158, 178, 178, 259, 259, 268, 268, 275, 275, 281, 281]}, "(0, 0, ζ)": {"ζ = 0": [0, 0, 0, 39, 47, 61, 64, 67, 68, 73, 78, 83, 84, 84, 87, 88, 91, 100, 101, 103, 106, 107, 107, 107, 110, 124, 126, 131, 133, 133, 133, 134, 139, 154, 157, 174, 175, 175, 176, 202, 239, 241, 242, 245, 298, 302, 312, 322], "ζ = 1/4*": [12, 15, 22, 35, 41, 59, 62, 70, 70, 72, 79, 81, 83, 86, 86, 90, 90, 97, 99, 101, 106, 107, 108, 111, 112, 118, 129, 131, 132, 133, 133, 136, 139, 148, 160, 168, 176, 176, 184, 199, 239, 240, 243, 244, 298, 301, 313, 321], "ζ = 1/2": [24, 24, 29, 29, 44, 44, 66, 66, 75, 75, 76, 76, 84, 84, 89, 89, 96, 96, 102, 102, 104, 104, 107, 107, 117, 117, 131, 131, 132, 132, 137, 137, 140, 140, 163, 163, 176, 176, 193, 193, 239, 239, 244, 244, 300, 300, 317, 317]}}, "density_of_states": {"bin_width_cm-1": 20, "percent_of_modes": [0, 1, 6, 13, 16, 11, 16, 12, 6, 1, 0, 0, 5, 5, 5, 1]}, "mean_frequency_cm-1": 136, "mean_frequency_by_element_cm-1": {"Ba": 88, "Mg": 210, "Se": 124}, "debye_temperature_of_the_mean_frequency_K": 262, "widest_gap_cm-1": 20, "branch_groups": [{"branches": 40, "range_cm-1": [0, 219], "kinetic_energy_percent": {"Se": 57, "Ba": 30, "Mg": 13}}, {"branches": 8, "range_cm-1": [239, 322], "kinetic_energy_percent": {"Mg": 87, "Se": 13}}], "zero_point_energy_meV_per_atom": 25.4, "vibrational_free_energy_meV_per_atom": {"50 K": 25, "100 K": 19, "200 K": -5, "298 K": -40, "600 K": -192, "1000 K": -453}, "vibrational_entropy_J_per_K_mol_atoms": {"50 K": 5.4, "100 K": 15.4, "200 K": 29.7, "298 K": 39.1, "600 K": 56.1, "1000 K": 68.7}, "isochoric_heat_capacity_J_per_K_mol_atoms": {"50 K": 10.2, "100 K": 18.1, "200 K": 22.7, "298 K": 23.9, "600 K": 24.7, "1000 K": 24.8}, "isochoric_specific_heat_at_298_K_J_per_g_K": 0.299, "mean_on_site_force_constant_N_per_m": {"Ba": 72, "Mg": 72, "Se": 81}, "rms_displacement_along_one_axis_at_298_K_Å": {"Ba": 0.104, "Mg": 0.122, "Se": 0.102}, "rms_displacement_along_one_axis_at_0_K_Å": {"Ba": 0.04, "Mg": 0.064, "Se": 0.045}, "rms_displacement_by_axis_at_298_K_Å": {"Ba": {"a": 0.107, "b": 0.094, "c": 0.109}, "Mg": {"a": 0.135, "b": 0.106, "c": 0.124}, "Se": {"a": 0.103, "b": 0.1, "c": 0.103}}}, "structure": {"cell": {"a": 7.407, "b": 4.364, "c": 13.894}, "sites": [["Ba", "4c", 0.1197, 0.25, 0.1394], ["Mg", "4c", 0.4067, 0.25, 0.8904], ["Se", "4c", 0.1307, 0.25, 0.7527], ["Se", "4c", 0.2111, 0.25, 0.4756]], "relaxed_in": "r²SCAN+rVV10", "starting_structure": "a calculated one from the Alexandria database"}, "ground_state": {"method": "r²SCAN+rVV10", "program": "dft", "energy_above_hull_meV_per_atom": 24, "magnetic_order": "none"}, "notes_on_the_results": {"notes": ["The zone's boundary is listed only where a wave doubles the cell. The softest mode there has 46% of its kinetic energy on Se and 46% on Ba, and moves the atoms mostly along a."]}, "run_times": {"this_property": ["r²SCAN+rVV10 single point (16 atoms, 64 k-points): 25 s on 4 vCPUs (AMD EPYC).", "r²SCAN+rVV10 single point, 64 runs: from 15 s (16 atoms, 64 k-points) to 99 s (32 atoms, 32 k-points) on 16 vCPUs, summing to 34 min.", "r²SCAN DFPT permittivity and Born charges with their ground state (16 atoms, 36 k-points, 120-point k-mesh for the density and further k-points of its own for the field's response): 67 s on 16 vCPUs (AMD EPYC).", "phonopy, phonon spectrum and thermal properties from given force constants (16 atoms): 4 s on 4 vCPUs (Intel Xeon).", "phonopy, phonon density of states from given force constants (16 atoms): 1 s on 4 vCPUs (Intel Xeon).", "phonopy, phonon dispersion from given force constants (16 atoms): 2 s on 4 vCPUs (Intel Xeon).", "Together these used 9.5 vCPU-hours."]}}